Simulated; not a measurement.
{"formula": "GdIr2Si2", "space_group": "P4/nmm", "property": "altermagnetism and spin splitting", "method": {"name": "r²SCAN", "program": "dft", "known_error": "Its classing of a given order agreed with a second analysis for all 137 antiferromagnets in our tests, so it is as sure as the calculated order and structure."}, "notes": ["The values leave out spin–orbit coupling.", "The remaining notes are on the crystal's structure and ground state.", "r²SCAN can choose the wrong magnetic order in a metal."], "caution": "The crystal's structure or ground state is in some doubt; see the notes after the results.", "structure": {"origin_choice": 2, "cell": {"a": 4.126, "c": 9.828}, "sites": [["Gd", "2c", 0.25, 0.25, 0.2547], ["Ir", "2a", 0.75, 0.25, 0], ["Ir", "2c", 0.25, 0.25, 0.6281], ["Si", "2b", 0.75, 0.25, 0.5], ["Si", "2c", 0.25, 0.25, 0.87]], "relaxed_in": "r²SCAN", "starting_structure": "a calculated one from the Open Quantum Materials Database"}, "values": {"is_altermagnet": false, "largest_spin_moment_within_a_sphere_μB": 7.09}, "ground_state": {"method": "r²SCAN", "program": "dft", "energy_above_hull_meV_per_atom": 32, "magnetic_order": "antiferromagnetic"}, "notes_on_the_results": {"notes": ["In the calculated order, spins are parallel out to 4.13 Å, and opposed in all of the Gd–Gd pairs at 5.64 Å and in all at 5.79 Å. The real crystal's pattern can be another.", "It isn't an altermagnet, since an inversion takes one spin's atoms to the other's, which makes the two spins' bands the same at every k-point. None of the orders that were searched is one.", "The remaining notes are on the crystal's structure and ground state.", "The crystal lies 32 meV per atom above another structure of this formula, one from the Materials Project in space group I4/mmm."]}}